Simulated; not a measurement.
{"formula": "Ti5AuZn6", "space_group": "Immm", "property": "orbital make-up of the electronic states", "method": {"name": "r²SCAN, with Löwdin's projections of the states", "program": "our DFT code", "known_error": "In our tests on 61 crystals, our DFT code and VASP agreed within 0.05 eV on a centre and 1 point on a share nine times in ten, but another choice of orbitals often changes a share by 10 to 60% of itself, and typically moves a centre by 0.1 eV, or by 0.3 for an early metal's d and 0.7 for a metal's p."}, "notes": ["Our DFT code projects the states on free atoms' orbitals, made orthogonal by Löwdin's method, and our own script averages over energy, so counts and shares are approximate.", "A shell's centre is the mean energy of the middle 80% of its filled states, over all its element's atoms, and its marks are the means around their 10% and 90% points. Its count includes its share of the bonds, so a formally empty shell has one too.", "In our tests against measurement (in arXiv:1505.05245 and arXiv:2007.11150), r²SCAN put the d states of Zn and Cd 1.6 to 3.2 eV too high.", "Energies are from the Fermi level, and states are counted down to −12 eV, or −17 for Ti 3d and Zn 3d. A shell may have gaps between its marks, so its centre is a mean and needn't be a level. Weight in a distant band can pull a mark far out, and the centre too.", "Densities of states are of both spins, and are converged to about 5%, except beside narrow peaks and in dips. Those at the Fermi level are averaged over about 0.1 eV, so beside a steep edge they take in its tail.", "The rest of the states lies in shells that aren't named, such as most elements' outer s, or in no orbital, as between the atoms. Most metals' empty p shells aren't projected on, so their neighbours' counts and shares take in part of that weight.", "These states are calculated without spin–orbit coupling, which would split Au 5d.", "The remaining notes are on the crystal's structure and ground state.", "A non-collinear magnetic order, of which none was calculated, may be lower.", "r²SCAN can give a metal moments that are too large, or that the real one lacks, and can choose the wrong order."], "caution": "The crystal's structure or ground state is in some doubt; see the notes after the results.", "structure": {"cell": {"a": 3.976, "b": 7.685, "c": 12.076}, "sites": [["Ti", "2a", 0, 0, 0], ["Ti", "4i", 0, 0, 0.3223], ["Ti", "4j", 0.5, 0, 0.1612], ["Au", "2d", 0.5, 0, 0.5], ["Zn", "4h", 0, 0.2425, 0.5], ["Zn", "8l", 0, 0.2538, 0.1665]], "relaxed_in": "r²SCAN", "starting_structure": "a calculated one from the Alexandria database"}, "values": {"filled_shells": {"Ti 3d": {"electrons_per_atom": 3.2, "centre_eV": -1.44, "lower_mark_eV": -4.5, "upper_mark_eV": -0.3}, "Au 5d": {"electrons_per_atom": 9.7, "centre_eV": -5.19, "lower_mark_eV": -6.8, "upper_mark_eV": -3.7}, "Zn 3d": {"electrons_per_atom": 9.9, "centre_eV": -7.38, "lower_mark_eV": -7.7, "upper_mark_eV": -7.0}}, "states_at_the_fermi_level_per_eV_per_atom": 0.39, "mean_states_per_eV_per_atom_in_ranges_from_the_fermi_level": {"−1.5 to 0 eV": 0.74, "−0.3 to 0 eV": 0.54, "0 to 0.3 eV": 0.46, "0 to 1.5 eV": 0.71}, "shares_at_the_fermi_level_percent": {"Ti 3d": 75, "Au 5d": 2, "Zn 3d": 1, "the rest": 22}, "states_at_the_fermi_level_per_eV_per_atom_of_its_element": {"Ti 3d": 0.69, "Au 5d": 0.097, "Zn 3d": 0.01}}, "ground_state": {"method": "r²SCAN", "program": "our DFT code", "energy_above_hull_meV_per_atom": 83, "magnetic_order": "ferrimagnetic", "kind_of_order_is_decided_in_this_method": false}, "notes_on_the_results": {"notes": ["Within 1.5 eV of the Fermi level the density of states, per eV and atom and averaged over about 0.1 eV, is highest (1.08) at +0.85 eV. Within 1.5 eV of the Fermi level it is lowest (0.39) at the Fermi level.", "The remaining notes are on the crystal's structure and ground state.", "The magnetic order is undecided, since the lowest states are too close to rank with confidence.", "In its magnetic order, a distortion shifts atoms by up to 0.02 Å, which is averaged out in the structure that is given."]}, "run_times": {"this_property": ["Our DFT code, r²SCAN single point with density of states (12 atoms, 10×10×10 k-mesh, 19×19×19 k-mesh for the density of states, spin-polarised): 14 min on 16 vCPUs (Intel Xeon)."]}}